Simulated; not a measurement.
{"formula": "SmHP4O12", "space_group": "P-1", "property": "elastic stiffness", "method": {"name": "r²SCAN, from the stresses under strains of about 1% with the atoms relaxed, at 0 K", "program": "our DFT code", "known_error": "In our tests of r²SCAN on semiconductors and insulators without moments, the bulk modulus was typically 6% from the measured one (167 crystals), and the shear modulus 4%, mostly too high (57)."}, "notes": ["The constants are the independent ones, in Voigt's notation, with x along a and y in the plane of a and b.", "The first three moduli are a polycrystal's, as Hill's means of Reuss's and Voigt's bounds, and they give the sound speeds and the Debye temperature. The hydrostatic bulk modulus is a single crystal's, in the limit of zero pressure. The minimum conductivity is Cahill's estimate of what vibrations alone would carry in the same solid fully disordered, at high temperature, and isn't the crystal's.", "An elastically stable crystal can still have unstable vibrations.", "With 4f held in the core, any softening from those electrons' order or their response to a strain is left out. In our tests on 19 such crystals of trivalent lanthanides, eight of them elements, the bulk modulus was typically 4% from the measured one.", "The remaining notes are on the crystal's structure and ground state.", "Sm is calculated as trivalent, with its 4f electrons held in the core, so their moment and levels are left out. Its PAW file is pslibrary's, regenerated with an added f projector that was set by agreement with VASP.", "Sm's empty 4f level may really lie below the conduction band, and narrow the gap.", "The gap in r²SCAN is usually too narrow, unless a real 4f level lies inside it."], "caution": "Some of these results are doubtful; see the notes after them.", "values": {"bulk_modulus_GPa": 33.2, "shear_modulus_GPa": 31.9, "young_modulus_GPa": 72.4, "poisson_ratio": 0.14, "elastically_stable": true, "elastic_constants_GPa": {"C11": 105, "C12": -4.9, "C13": 26.6, "C22": 76.2, "C23": 12.3, "C33": 103, "C44": 30.1, "C55": 39.7, "C66": 23.9, "C14": -5.0, "C15": -3.9, "C16": -15.5, "C24": -8.2, "C25": -0.2, "C26": -9.7, "C34": -13.7, "C35": -0.4, "C36": -9.5, "C45": -7.8, "C46": -0.1, "C56": -6.9}, "density_g_per_cm3": 3.35, "hydrostatic_bulk_modulus_GPa": 27.3, "bulk_modulus_bounds_GPa": [27.3, 39.1], "shear_modulus_bounds_GPa": [28.3, 35.4], "universal_anisotropy_index": 1.7, "bulk_over_shear_modulus": 1.04, "young_moduli_along_x_y_z_GPa": [85.4, 66.7, 87.8], "linear_compressibilities_along_x_y_z_per_TPa": [12.0, 16.4, 8.14], "longitudinal_sound_speed_km_per_s": 4.76, "transverse_sound_speed_km_per_s": 3.09, "mean_sound_speed_km_per_s": 3.38, "debye_temperature_K": 430, "minimum_lattice_thermal_conductivity_W_per_m_K": 1.1}, "structure": {"cell": {"a": 7.167, "b": 8.609, "c": 8.88, "alpha": 99.06, "beta": 112.3, "gamma": 106.53}, "sites": [["Sm", "2i", 0.0925, 0.2651, 0.2592], ["H", "2i", 0.4909, 0.8611, 0.7508], ["P", "2i", 0.0714, 0.3799, 0.6569], ["P", "2i", 0.2089, 0.1874, 0.8936], ["P", "2i", 0.3872, 0.7132, 0.4198], ["P", "2i", 0.4249, 0.8706, 0.1522], ["O", "2i", 0.055, 0.0222, 0.7619], ["O", "2i", 0.0979, 0.5616, 0.6972], ["O", "2i", 0.1614, 0.3435, 0.8373], ["O", "2i", 0.1665, 0.3149, 0.5505], ["O", "2i", 0.1818, 0.742, 0.4304], ["O", "2i", 0.1937, 0.8024, 0.0262], ["O", "2i", 0.2364, 0.2116, 0.0706], ["O", "2i", 0.3219, 0.5416, 0.3058], ["O", "2i", 0.4387, 0.2304, 0.4011], ["O", "2i", 0.4449, 0.9387, 0.8116], ["O", "2i", 0.4487, 0.2276, 0.9039], ["O", "2i", 0.4605, 0.8559, 0.3349]], "relaxed_in": "r²SCAN", "starting_structure": "a calculated one from the Materials Project"}, "ground_state": {"method": "r²SCAN", "program": "our DFT code", "energy_above_hull_meV_per_atom": 0, "magnetic_order_without_4f_moments": "none"}, "notes_on_the_results": {"notes": ["The crystal is so anisotropic that its polycrystal's bulk modulus, and what follows from that, is only a rough guide."]}, "run_times": {"this_property": ["Our DFT code, r²SCAN relaxation in a fixed cell for the elastic constants, 13 runs (36 atoms, 48 k-points): from 27 s (5 steps) to 71 s (9 steps) on 16 vCPUs (AMD EPYC), summing to 11 min."]}}